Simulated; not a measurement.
{"formula": "BaSi6ON8", "space_group": "Imm2", "property": "point defect", "of": {"defect": "O vacancy"}, "method": {"name": "DD-RSH-CAM supercell at one k-point, with the atoms held where r²SCAN left them after a search in PBEsol, and corrected for its size", "program": "VASP 6.6.1, with our DFT code for the band gap and the permittivities, and pydefect 0.10.1 for the correction", "known_error": "Seven anion vacancies' levels were 0.2 eV from measured ones on average."}, "notes": ["Charges from +2 to −4 were calculated, in a supercell of 64 atoms whose images lie 9.5 Å apart. There, at one mean-value k-point, away from Γ, VASP relaxed 19 defect structures with PBEsol, and then, with r²SCAN, the best at each charge that the defect held. A relaxation stops, often at its first step in the second functional, once it is predicted to gain under 4 meV more in the first or 8 meV in the second, and that gain is counted. One that runs out of steps may have up to 50 meV left. The size correction (after Kumagai and Oba) uses a static permittivity of 11.3 to 11.9 by axis.", "A charge more negative than −2 would be unusual for this defect, and isn't counted.", "The remaining notes are on the crystal's structure and ground state.", "The gap in r²SCAN is typically 20 to 30% too narrow, by our tests."], "caution": "Some of these results are doubtful; see the notes after them.", "structure": {"cell": {"a": 8.12, "b": 9.717, "c": 4.841}, "sites": [["Ba", "2a", 0, 0, 0], ["Si", "4d", 0, 0.339, 0.4615], ["Si", "8e", 0.1959, 0.3406, 0.9653], ["O", "2b", 0, 0.5, 0.379], ["N", "4c", 0.2282, 0, 0.4356], ["N", "4d", 0, 0.3121, 0.8111], ["N", "8e", 0.1747, 0.2776, 0.3037]], "relaxed_in": "r²SCAN", "starting_structure": "a calculated one from the Materials Project"}, "values": {"host_band_gap_eV": 6.73, "stable_charges": null, "transition_levels": [{"charges": "+2/0", "above_valence_band_eV": null, "below_conduction_band_eV": null}, {"charges": "0/-1", "above_valence_band_eV": 5.49, "below_conduction_band_eV": 1.24}, {"charges": "-1/-2", "above_valence_band_eV": 5.71, "below_conduction_band_eV": 1.02}]}, "ground_state": {"method": "r²SCAN", "program": "our DFT code", "energy_above_hull_meV_per_atom": 0, "magnetic_order": "none"}, "notes_on_the_results": {"notes": ["VASP then ran DD-RSH-CAM on seven of the defect's structures and on the perfect cell, with the atoms held. Those are the states that were stable in r²SCAN or might become so, and the hybrid hasn't tested any other charge. The valence-band top is the perfect cell's highest level, moved by r²SCAN's step from its k-point to the true top, and the gap of 6.7 eV is DD-RSH-CAM's by our DFT code. DD-RSH-CAM's share of exact exchange falls from 100% at short range to 25% at long range, which is the inverse of the crystal's electronic permittivity, and is half way between at 0.3 Å.", "The study in r²SCAN has these doubts. At a charge of +2, but for the move of the valence-band top to HSE06's, holes are bound hardly more deeply than in the perfect crystal, if at all, and may lie on the host. So that charge isn't counted. Whether a charge more positive than 0 is stable isn't known, since that turns on an energy that this method can't give. The hybrid ran only on its structures, so a level beside a charge of +2 isn't settled here either.", "As the Fermi level rises through the gap, the defect's charge seems to go from +2 to 0, then −1, then −2, then −3. (+2/0) isn't settled, and came out 1.64 eV above the valence-band top and 5.09 eV below the conduction-band bottom. It takes more than one electron at once (negative U), and there the charge +1 lies 0.85 eV higher. (0/−1) lies 5.49 eV above the valence-band top and 1.24 eV below the conduction-band bottom. (−1/−2) lies 5.71 eV above the valence-band top and 1.02 eV below the conduction-band bottom. (−2/−3) isn't settled, and came out 6.49 eV above the valence-band top and 0.24 eV below the conduction-band bottom.", "Counting from the valence-band top, the study from r²SCAN's energies, in HSE06's gap of 5.6 eV, has (+2/0) at 0.88 eV; (0/−1) at 4.68 eV; (−1/−2) at 4.92 eV. That puts (+2/0) 4.75 eV, (0/−1) 0.94 eV and (−1/−2) 0.71 eV below HSE06's conduction-band bottom. Not all of that study's levels are settled.", "At a charge of +2, its 2 nearest Si (at first 1.61 Å away) move about 0.4 Å outwards. At a charge of 0, its 2 nearest Si (at first 1.61 Å away) move about 0.25 Å inwards. At a charge of −1, with one unpaired electron and 60% of the atoms' spin on two Si and four N, its 2 nearest Si (at first 1.61 Å away) move about 0.35 Å inwards. At a charge of −2, its 2 nearest Si (at first 1.61 Å away) move about 0.4 Å inwards. At a charge of −3, with one unpaired electron, its 2 nearest Si (at first 1.61 Å away) move about 0.45 Å inwards.", "At a charge of −2, DD-RSH-CAM leaves a force of 0.9 eV/Å, net of any in the perfect cell, on an atom, so that state might gain up to some tenths of an eV by relaxing.", "That near the conduction-band bottom, and at so high a charge, (−2/−3) may not lie in the gap at all, given the error of the correction for the cell's size. At a charge of −3 the defect has more electrons than its kind usually holds. The extra electrons may be trapped on the host's atoms beside it, and no run shows whether they would be lower if trapped far away. Not every starting structure settled in the search for a distortion that traps an electron at a charge of +2, so a lower state at a charge of +1 may have been missed.", "The charge −1 is stable by only 0.11 eV, which is within this method's error, so it may not be stable at all. In our tests on nine oxides of Zn, Cd or main-group metals, DD-RSH-CAM's gap was always wider than the measured one, by 0.7 eV on average. So this gap may be too wide, and levels may lie nearer one edge or both than is given."]}, "run_times": {"this_property": ["Our DFT code, r²SCAN DFPT permittivity and Born charges with their ground state (16 atoms, 45 k-points, further k-points of its own for the field's response): 12 s on 16 vCPUs (AMD EPYC).", "Our DFT code, RPA@r²SCAN dielectric matrix at one q-point with its ground state (16 atoms, 3 k-points, 797 empty bands, 150 eV screening cutoff): 20 s on 16 vCPUs (AMD EPYC).", "Our DFT code, DD-RSH-CAM single point (16 atoms, 32 k-points): 41 s on 16 vCPUs (AMD EPYC).", "Our DFT code, DD-RSH-CAM's screened stand-in single point with band energies (16 atoms, 32 k-points, bands at 3 k-points): 68 s on 16 vCPUs (AMD EPYC).", "Our DFT code, r²SCAN single point (16 atoms, 45 k-points): 7 s on 4 vCPUs (AMD EPYC).", "Our DFT code, HSE06 single point with band energies (16 atoms, 32 k-points, bands at 3 k-points): 35 s on 16 vCPUs (AMD EPYC).", "Our DFT code, r²SCAN single point with band energies (16 atoms, 108 k-points, bands at 4 k-points): 18 s on 4 vCPUs (AMD EPYC).", "Our DFT code, r²SCAN DFPT Γ-point phonons, permittivity and Born charges with their ground state (16 atoms, 45 k-points, further k-points of its own for the field's response): 31 s on 16 vCPUs (AMD EPYC).", "pydefect, finite-size charge corrections, 34 runs: 2 to 3 s each on 4 vCPUs, summing to 70 s.", "Its runs, timed or not, include those on the perfect crystal, and the semilocal search for the defect's structures."]}}